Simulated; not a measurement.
{"step": "CH3OH* → CH2OH* + H*", "face": "Ru(0001)", "about": "Part of a network of reactions for the thermal atomic layer deposition of Ru on itself. The slab was cut from the crystal at rev-vdW-DF2's lattice (a = 2.711, c = 4.276 Å), and is 6.4 Å thick, with its lowest 50% of atoms held. In rev-vdW-DF2's tests of this slab with Cl, CO and an adatom, a finer k-mesh than the energies' moved an energy of adsorption by up to 0.01 eV (0.5%), a wider cell (where the site was the same) by 0.01 eV (0.6%), and more held layers by 0.07 eV (3.3%), where the percentages are of those energies' mean size.", "method": "Plane-wave PAW DFT in our DFT code. rev-vdW-DF2 made the structures and vibrations, from starts that learned potentials proposed, and r²SCAN+rVV10, optB88-vdW and RPBE are single points on those structures. optB88-vdW is close kin to rev-vdW-DF2, so their agreement shows little, and RPBE has no dispersion, so it binds large fragments too weakly. A star marks what is adsorbed. Each fragment is alone in its cell on a clean face, where a film that grows is crowded and rough. Energies are electronic, with no zero-point energy unless they say so. The slab is Ru64, with its lowest 32 atoms held, in a cell of 1.02 nm² by 22.5 Å, with a dipole correction. Its k-mesh is 2×2 shifted for structures and 3×3 shifted for energies, which are extrapolated from a Gaussian smearing of 0.2 eV. Each energy had a search for lower electronic states. rev-vdW-DF2's also tested for a magnet, and the other methods have spin only where it found one. Wavenumbers are with the slab held still, so by the reduced mass the stretch of a bond to one of its atoms is too low, by up to about half where that atom is much the lighter. Reactants and products are each at their lowest found, and apart, from runs that aren't among those timed here. Free molecules and solids were relaxed in rev-vdW-DF2 too, in cells and meshes of their own, and each method has one cutoff for them and the slab. Atoms count as bonded within 1.22 times the sum of their covalent radii plus 0.1 Å, and hollows of different stacking aren't told apart.", "search": "The learned potential PET-MAD began 18 scans and 40 guesses with the bonds half made, and refined the lowest, which it also tried at 24 other places. Another learned potential climbed from 32 copies of the lowest tops. DFT tried 2 of the lowest paths, and a lower one may exist. Moves between sites and conformers are taken to be faster than the step. One calculator jumped between all these structures, which is the likely cause of any warning on its trajectory's energy.", "known_errors": ["Against 15 barriers of small molecules on Ru, Rh, Ir and NiAl, derived from measurements (three are those of functionals that match molecular beams, one of them RPBE), the mean absolute error was 0.41 eV (46% of the mean size) in rev-vdW-DF2, 0.50 (55%) in r²SCAN+rVV10, 0.35 (39%) in optB88-vdW and 0.16 (18%) in RPBE. On average rev-vdW-DF2 put the 7 from the gas 0.56 eV (77%) too low, the 5 splittings on the surface 0.29 eV (31%) too low and the 3 recombinations 0.28 eV (22%) too high. In rev-vdW-DF2, 29 differences between them of over 0.2 eV (0.87 on average) were 58% off, and 86% had the right sign. So rev-vdW-DF2 missed our pass mark (0.2 eV and 25%, with differences under 50% off and 85% right in sign). RPBE met it. Trends between faces are barely tested. No measured case had a halogen, a precursor or a large ligand, or was on Mo or a silicide.", "A random 162 steps were searched again on PET-MAD alone, about three times as hard and from another seed. In rev-vdW-DF2 its top was over 0.1 eV lower (about 14% of a typical barrier) in 24, and that much higher in 11. Only 10 of the lower ones were converged saddles that lead to the products, and those were at most 0.5 eV lower.", "As a test of the program alone, VASP made r²SCAN+rVV10 single points on the same structures for 1099 steps of smaller fragments without spin. Its barriers differed from our DFT code's by a mean 0.004 eV (0.6% of their mean size), and by at most 0.03."], "outcome": "The top is a saddle that was converged on DFT's forces, with a negative curvature along its mode. DFT relaxations from its two sides gave the structures before and after it. Those could stop at 0.05 eV/Å, so either may be a shelf and no true minimum.", "top_above_the_reactants_eV": {"rev-vdW-DF2": 0.66, "r²SCAN+rVV10": 0.64, "optB88-vdW": 0.77, "RPBE": 0.88, "range": "0.24 eV, 33% of their mean size (0.13 eV without RPBE)"}, "top_above_the_free_molecule_eV": {"rev-vdW-DF2": -0.1, "r²SCAN+rVV10": -0.27, "optB88-vdW": -0.01, "RPBE": 0.76, "range": "1.03 eV, 361% of their mean size (0.26 eV without RPBE)", "signs": "differ, but only by RPBE's"}, "reaction_energy_eV": {"rev-vdW-DF2": -0.25, "r²SCAN+rVV10": -0.35, "optB88-vdW": -0.1, "RPBE": 0.07, "range": "0.42 eV, 218% of their mean size (0.25 eV without RPBE)", "signs": "differ, but only by RPBE's"}, "rates": {"about": "By transition-state theory, at kT/h over the highest in free energy of the top and the two sides, with no tunnelling, diffusion or count of equivalent paths. Where two fragments meet, a constant is per site, and is to be multiplied by both coverages. The adsorbate's atoms vibrate harmonically on a rigid slab, with imaginary modes and those under 50 cm⁻¹ raised to that, which understates the entropy of what is loosely bound.", "°C": [200, 300, 400], "forward": {"rev-vdW-DF2_zero_point_change_to_the_top_eV": -0.17, "rev-vdW-DF2_prefactor_over_the_top_at_300_°C_per_s": "6.8e+11", "log10_rate_constant_per_s": {"rev-vdW-DF2": [6.6, 7.5, 8.2], "r²SCAN+rVV10": [6.7, 7.6, 8.3], "optB88-vdW": [5.3, 6.5, 7.3], "RPBE": [4.2, 5.5, 6.5], "range": [2.5, 2.1, 1.8], "range_without_RPBE": [1.4, 1.1, 1.0]}}, "backward": {"rev-vdW-DF2_zero_point_change_to_the_top_eV": 0.01, "rev-vdW-DF2_prefactor_over_the_top_at_300_°C_per_s": "2.5e+13", "log10_rate_constant_per_s": {"rev-vdW-DF2": [3.5, 5.3, 6.5], "r²SCAN+rVV10": [2.6, 4.5, 5.9], "optB88-vdW": [3.9, 5.6, 6.9], "RPBE": [4.6, 6.2, 7.3], "range": [2.0, 1.7, 1.4], "range_without_RPBE": [1.3, 1.1, 1.0]}}, "from_the_gas": {"about": "Of an ideal gas that is trapped at every collision, and then either leaves or takes this step, on 15 sites a nm².", "collisions_per_site_and_s_at_10_Pa": [14000.0, 13000.0, 12000.0], "log10_chance_per_collision": {"rev-vdW-DF2": [-2.1, -2.3, -2.5], "r²SCAN+rVV10": [-0.4, -0.9, -1.2], "optB88-vdW": [-3.0, -3.1, -3.2], "RPBE": [-11.2, -9.9, -8.9], "range": [10.8, 9.0, 7.7], "range_without_RPBE": [2.6, 2.2, 2.0]}}}, "in_rev-vdW-DF2": {"apart": {"CH3OH*": "O to 1 Ru", "CH2OH*": "C to 2 Ru; H to 1 Ru; O to 1 Ru", "H*": "H to 3 Ru"}, "along_the_path": {"before": {"eV_against_the_top_on_the_structures_mesh": -0.67, "parting_C1–H4_Å": 1.1, "bonded": "O to 1 Ru"}, "top": {"eV_against_the_top_on_the_structures_mesh": 0.0, "parting_C1–H4_Å": 1.5, "bonded": "C to 1 Ru; H to 1 Ru; O to 1 Ru"}, "after": {"eV_against_the_top_on_the_structures_mesh": -0.87, "parting_C1–H4_Å": 2.79, "bonded": "C to 2 Ru; H to 1 Ru; H to 3 Ru; O to 1 Ru"}}, "at_the_top": {"bonds_to_the_slab_Å": {"C1–Ru(s)": [2.29], "H4–Ru(s)": [1.69], "O5–Ru(s)": [2.28]}, "own_bonds_Å": {"C1–H2": 1.1, "C1–H3": 1.1, "C1–O5": 1.45, "O5–H6": 0.98}, "bader_charge_e": -0.12, "bader_charges_e": {"C1": 0.28, "H2": 0.07, "H3": 0.05, "H4": -0.03, "O5": -1.04, "H6": 0.56}, "work_function_eV": {"clean": 5.3, "with_it": 4.66}, "d_band_centre_of_the_bonded_atoms_when_clean_eV": -1.46, "largest_move_of_a_slab_atom_Å": 0.08, "wavenumbers_cm-1": "958i 111 146 152 259 372 479 521 734 897 1051 1165 1290 1391 1760 2951 3014 3476", "structure_Å": "C1 0.00 0.00 2.26; H2 0.24 1.06 2.41; H3 0.40 -0.57 3.11; H4 0.62 -1.06 1.40; O5 -1.44 -0.12 2.23; H6 -1.69 -1.05 2.41; Ru(s) 0.68 -0.01 0.08; Ru(s) -2.01 -0.01 0.02"}}, "notes": ["No barrier was sought between the gas and its adsorbed state."], "run_times": ["a search for a fragment's poses with the learned potential PET-MAD (70 atoms): 134 s on 16 vCPUs (AMD EPYC).", "a search for a step's saddles with the learned potential PET-MAD (70 atoms): 579 s on 16 vCPUs (AMD EPYC).", "rev-vdW-DF2 search for a saddle and its ends in our DFT code, with the learned potential PET-MAD choosing the steps (70 atoms): 494 s on 16 vCPUs (AMD EPYC).", "rev-vdW-DF2 relaxation of a slab in our DFT code (64 atoms): 29 s on 16 vCPUs (AMD EPYC).", "rev-vdW-DF2 single point on a slab in our DFT code, with a search for lower electronic states, 3 runs (64 to 70 atoms): 16 to 310 s each on 16 vCPUs (AMD EPYC).", "r²SCAN+rVV10 single point on a slab in our DFT code, with a search for lower electronic states, 2 runs (64 to 70 atoms): 130 to 133 s each on 16 vCPUs (AMD EPYC).", "optB88-vdW single point on a slab in our DFT code, with a search for lower electronic states, 2 runs (64 to 70 atoms): 32 to 46 s each on 16 vCPUs (AMD EPYC).", "RPBE single point on a slab in our DFT code, with a search for lower electronic states, 2 runs (64 to 70 atoms): 24 to 48 s each on 16 vCPUs (AMD EPYC).", "searches for saddles and their ends with a learned potential, and not DFT (70 atoms): 19 s on one shared H100.", "rev-vdW-DF2 force constants of an adsorbate by finite differences in our DFT code (70 atoms): 532 s on 16 vCPUs (AMD EPYC)."]}